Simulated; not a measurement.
{"formula": "YGaSn2", "space_group": "I4/mmm", "property": "plasma frequency and Fermi velocity", "method": {"name": "r²SCAN", "program": "The DFT code and BoltzTraP2 26.3.1", "known_error": "In our tests on 28 metals, its plasma frequencies missed the measured ones by 13% in the median and were mostly too high, most of all in the magnets Fe and FeSn, at 1.7 and 2.6 times the measured."}, "notes": ["BoltzTraP2 interpolated the bands from 1224 irreducible k-points. The sums over the Fermi surface are at 300 K, without spin–orbit coupling. The plasma frequency is Drude's, unscreened. All electrons are taken to have one mean free path λ, which isn't calculated. Correlations that make electrons heavier are left out.", "The remaining notes are on the crystal's structure and ground state.", "r²SCAN puts grey tin, the reference for Sn, about 0.1 eV per atom too far below white tin, the metal (against the real difference in Mehl et al., arXiv:2010.07168). So a metal's formation energy can be about 0.1 eV too high for each Sn atom, as our fit to measured intermetallics also finds, with a wide scatter. That changes its energy above the hull only where elemental Sn is a competing phase."], "values": {"plasma_frequency_eV": 5.44, "rms_fermi_velocity_1e5_m_per_s": 9.13, "resistivity_times_mean_free_path_1e-16_ohm_m2": 16.1, "lowest_plasma_frequency_eV": 4.72, "highest_plasma_frequency_eV": 5.76, "resistivity_times_mean_free_path_along_best_axis_1e-16_ohm_m2": 15.0, "resistivity_times_mean_free_path_along_worst_axis_1e-16_ohm_m2": 18.9}, "structure": {"cell": {"a": 4.399, "c": 9.773}, "sites": [["Y", "2a", 0, 0, 0], ["Ga", "2b", 0, 0, 0.5], ["Sn", "4d", 0, 0.5, 0.25]], "relaxed_in": "r²SCAN", "starting_structure": "a calculated one from the Alexandria database"}, "ground_state": {"method": "r²SCAN", "program": "dft", "energy_above_hull_meV_per_atom": 81, "magnetic_order": "none"}, "notes_on_the_results": {"notes": ["The plasma frequency is 5.76 eV in the ab plane and 4.72 along c, with a root mean square of 5.44. On their own k-mesh, these sums have 0.32 states per eV and atom at the Fermi level.", "The resistivity times λ is 15.0 × 10⁻¹⁶ Ω m² in the ab plane and 18.9 along c, with a harmonic mean of 16.1."]}, "run_times": {"this_property": ["r²SCAN single point with band energies, 6 runs (4 atoms, 512 k-points): from 8 s (bands at 89 k-points) to 17 s (bands at 320 k-points) on 4 vCPUs (AMD EPYC), summing to 76 s.", "r²SCAN single point with band energies (4 atoms, 512 k-points, bands at 1,224 k-points): 11 s on 16 vCPUs (AMD EPYC).", "BoltzTraP2, band interpolation and Boltzmann transport, 4 runs (4 atoms, 4 bands): from 9 s (89 irreducible k-points) to 16 s (1,224 irreducible k-points) on 4 vCPUs (Intel Xeon), summing to 44 s.", "Together these used 11 vCPU-minutes."]}}